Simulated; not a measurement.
{"formula": "Rb2Sr(SeO3)2", "space_group": "R-3m", "property": "electric field gradients and quadrupole couplings", "method": {"name": "r²SCAN", "program": "dft", "known_error": "In our tests on 74 crystals, 83 quadrupole couplings of various elements lay typically 10% from the measured ones, and within 25% four times in five, though small ones can be far off."}, "notes": ["The gradients are for atoms at rest. Vzz is the tensor's principal value of largest size. A coupling is the size of eQVzz/h, for the isotope's tabulated quadrupole moment Q (Stone, IAEA, INDC(NDS)-0833, 2021).", "The remaining notes are on the crystal's structure and ground state.", "The gap in r²SCAN is typically 20 to 30% too narrow, by our tests."], "values": {"sites": {"Rb": {"Vzz_1e21_V_per_m2": 0.77, "asymmetry": 0.0, "Vzz_axis": "along c", "isotope": "87Rb", "quadrupole_coupling_size_MHz": 2.48, "highest_NQR_line_MHz": 1.24}, "Sr": {"Vzz_1e21_V_per_m2": -4.88, "asymmetry": 0.0, "isotope": "87Sr", "quadrupole_coupling_size_MHz": 36.0, "highest_NQR_line_MHz": 6.0}, "Se": {"Vzz_1e21_V_per_m2": -32.7, "asymmetry": 0.0}, "O": {"Vzz_1e21_V_per_m2": 13.6, "asymmetry": 0.14, "isotope": "17O", "quadrupole_coupling_size_MHz": 8.39, "highest_NQR_line_MHz": 2.51}}}, "structure": {"cell": {"a": 5.963, "c": 20.202}, "sites": [["Rb", "6c", 0, 0, 0.1977], ["Sr", "3a", 0, 0, 0], ["Se", "6c", 0, 0, 0.3808], ["O", "18h", 0.1499, 0.8501, 0.585]], "relaxed_in": "r²SCAN", "starting_structure": "a calculated one, made by putting other elements into a structure from the Materials Project or the Crystallography Open Database and relaxing it with the learned potential PET-OMat"}, "ground_state": {"method": "r²SCAN", "program": "dft", "energy_above_hull_meV_per_atom": 8, "magnetic_order": "none"}, "run_times": {"this_property": ["r²SCAN single point with electric field gradients (11 atoms, 196 k-points): 10 s on 4 vCPUs (Intel Xeon)."]}}